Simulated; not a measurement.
{"material": "TaRh₃ on 3C-SiC(001)", "family": "contacts to silicon carbide", "design": {"semiconductor": "3C-SiC", "face": "(001)", "contact": "TaRh3"}, "name": "TaRh₃ on 3C-SiC(001)", "semiconductor": "3C-SiC", "semiconductor_face": "(001)", "contact": "TaRh3", "contact_structure": "relaxed from COD 1537859", "contact_space_group": "Pm-3m", "spin": "none, so any magnetic order is left out", "terminating_element": null, "segregated_element": null, "method": "Periodic cells of alternating semiconductor and contact, each with two interfaces and its own orientation of the contact, which takes the strain. The learned potential PET-MAD chose each cell's endings and arrangement. Our DFT code then relaxed all but the semiconductor's middle in r²SCAN (PAW, 480 eV). A barrier joins r²SCAN's Fermi level to the bulk's HSE06 band edges through the electrostatic potential in that middle, with spin–orbit coupling in the valence edge. It and the interface energy are means of the cell's two interfaces. The interface energy is against the bulk semiconductor and the strained contact, whose strain energy is the learned potential's, at the chemical potentials given, which are in the middle of any range that is left free, and against the pure element for any added atoms. That with no reservoir has each cell at the potentials that favour it least, of those that the two crystals allow. A relaxation has settled once its forces are under 0.12 eV/Å and the next step promises under 0.03 eV, or once they are under 0.35 eV/Å and two steps have gained under 0.03 eV.", "check_against_measurements": {"summary": "This method failed its comparison with measurements on such contacts. Against 8 published barriers of cleanly laid or reacted contacts on bare 6H-SiC, it was 0.39 eV off (root mean square), and 0.18 eV too high on average. Seven more, on oxygen-covered 3C-SiC, were 0.71 eV too low. Over all 15, the difference between two contacts was 0.51 eV off, which is worse than the 0.41 eV of predicting none, and had the right sign in only 12 of 23 pairs that differ by 0.2 eV or more. Most compounds, and interface energies, are unchecked. The calculated gaps are 0.11 to 0.14 eV under the measured ones in Hara's thesis (Kyoto University). So these values are this method's, and aren't known to be a real contact's.", "properties": {}}, "notes": ["with one cell, the barrier is that of the arrangement found, and another search could give a different one", "every interface is clean and at 0 K; the search lets the outer 3 to 4 Å of each crystal mix, which for a reactive metal can take up most or all of the contact, as that may be only 11 Å thick", "the search is short and can miss the lowest arrangement, and the barriers have no image lowering or band bending", "the k-mesh is shifted to leave out the zone's centre, so states at a band's very edge aren't sampled; a negative barrier means that the Fermi level lies in the band, and its size is rough", "VASP supplied the band edges' small steps from the k-mesh to the true extrema, and the spin–orbit shift"], "electron_barrier_eV": 0.7, "hole_barrier_eV": 1.53, "hse06_band_gap_eV": 2.22, "interface_energy_J_per_m2": 1.55, "interface_energy_with_no_reservoir_J_per_m2": 2.33, "values_are": "means over the cells", "cells_without_a_result": 0, "barrier_standard_error_eV": 0.27, "barrier_standard_error_is": "from the 0.27 eV by which such a contact's cells usually scatter", "chemical_potentials_against_the_elements_eV": {"Si": -0.36, "C": -0.36, "Ta": -1.3, "Rh": -0.43}, "cells": [{"contact_face": "(100)", "contact_strains_percent": [0.8, 0.8], "area_angstrom2": 75.8, "formula": "C80Rh54Si90Ta15", "electron_barrier_eV": 0.7, "hole_barrier_eV": 1.53, "interface_energy_J_per_m2": 1.55, "k_mesh": [4, 4, 1], "largest_force_eV_per_angstrom": 0.092, "relaxation_settled": true, "thickest_mixed_layer_angstrom": 0.6, "contact_atoms": 69, "contact_atoms_over_3.6_angstrom_from_the_semiconductors": 44, "structure_from_the_learned_potential": {"lattice_angstrom": [[6.157, 6.157, 0.0], [-6.157, 6.157, 0.0], [-0.378, 4.218, 37.452]], "species": ["Rh", "Rh", "Rh", "Rh", "Rh", "Ta", "Ta", "Ta", "Ta", "Ta", "Rh", "Rh", "Rh", "Rh", "Rh", "Rh", "Rh", "Rh", "Rh", "Rh", "Si", "Si", "Si", "Si", "Si", "Si", "Si", "Si", "C", "C", "C", "C", "C", "C", "C", "C", "Si", "Si", "Si", "Si", "Si", "Si", "Si", "Si", "C", "C", "C", "C", "C", "C", "C", "C", "Si", "Si", "Si", "Si", "Si", "Si", "Si", "Si", "C", "C", "C", "C", "C", "C", "C", "C", "Si", "Si", "Si", "Si", "Si", "Si", "Si", "Si", "C", "C", "C", "C", "C", "C", "C", "C", "Si", "Si", "Si", "Si", "Si", "Si", "Si", "Si", "C", "C", "C", "C", "C", "C", "C", "C", "Si", "Si", "Si", "Si", "Si", "Si", "Si", "Si", "C", "C", "C", "C", "C", "C", "C", "C", "Si", "Si", "Si", "Si", "Si", "Si", "Si", "Si", "C", "C", "C", "C", "C", "C", "C", "C", "Si", "Si", "Si", "Si", "Si", "Si", "Si", "Si", "C", "C", "C", "C", "C", "C", "C", "C", "Si", "Si", "Si", "Si", "Si", "Si", "Si", "Si", "C", "C", "C", "C", "C", "C", "C", "C", "Si", "Si", "Si", "Si", "Si", "Si", "Si", "Si", "C", "C", "C", "C", "C", "C", "C", "C", "Si", "Si", "Si", "Si", "Si", "Si", "Si", "Si", "Si", "Rh", "Rh", "Rh", "Rh", "Rh", "Rh", "Rh", "Rh", "Rh", "Si", "Rh", "Ta", "Ta", "Rh", "Ta", "Rh", "Rh", "Rh", "Ta", "Ta", "Rh", "Rh", "Rh", "Rh", "Rh", "Rh", "Rh", "Rh", "Rh", "Rh", "Rh", "Rh", "Rh", "Rh", "Rh", "Ta", "Ta", "Ta", "Ta", "Ta", "Rh", "Rh", "Rh", "Rh", "Rh", "Rh", "Rh", "Rh", "Rh", "Rh"], "cartesian_positions_angstrom": [[0.394, 0.785, -14.218], [1.608, 4.527, -14.221], [-2.066, 5.712, -14.216], [2.841, 8.269, -14.206], [-0.875, 9.502, -14.206], [-3.35, 8.242, -14.197], [0.419, 6.976, -14.179], [4.055, 5.725, -14.176], [1.612, 10.682, -14.174], [-0.843, 3.337, -14.164], [-1.47, 7.597, -12.49], [4.723, 7.603, -12.467], [-3.892, 6.4, -12.356], [2.21, 6.401, -12.353], [1.033, 2.64, -12.343], [0.94, 8.785, -12.328], [3.422, 4.011, -12.226], [-0.219, 5.051, -12.224], [-0.158, 11.29, -12.212], [-2.805, 3.912, -12.202], [1.555, 4.608, -10.559], [-4.605, 4.624, -10.511], [-1.547, 4.646, -10.348], [-1.483, 10.749, -10.346], [1.835, 7.72, -10.332], [-4.33, 7.687, -10.33], [-1.857, 7.703, -10.262], [4.296, 7.707, -10.254], [1.529, 6.135, -9.307], [1.551, 3.115, -9.297], [-4.622, 6.133, -9.275], [1.551, 9.278, -9.278], [4.601, 6.135, -9.248], [-1.525, 3.108, -9.24], [-1.562, 6.151, -9.225], [-1.521, 9.247, -9.22], [0.009, 6.156, -8.197], [0.024, 3.086, -8.194], [0.005, 12.312, -8.192], [0.024, 9.235, -8.177], [3.051, 6.138, -8.175], [3.071, 3.105, -8.166], [-3.081, 3.108, -8.162], [-3.103, 6.145, -8.152], [0.006, 1.542, -7.099], [3.072, 7.7, -7.094], [0.01, 7.692, -7.091], [0.006, 4.62, -7.089], [-3.089, 7.706, -7.083], [0.003, 10.776, -7.084], [3.07, 4.624, -7.062], [-3.084, 4.623, -7.053], [-1.538, 1.54, -6.004], [-1.537, 7.698, -6.0], [1.54, 7.696, -5.991], [1.535, 1.543, -5.99], [-1.533, 4.62, -5.991], [-1.537, 10.778, -5.992], [1.534, 4.62, -5.984], [1.533, 10.777, -5.981], [-1.538, 3.078, -4.903], [-1.537, 6.161, -4.902], [-4.62, 6.161, -4.896], [1.536, 3.08, -4.896], [1.538, 6.159, -4.896], [1.537, 9.235, -4.896], [-1.538, 9.236, -4.903], [4.619, 6.161, -4.903], [0.0, 0.0, -3.81], [0.0, 3.079, -3.81], [-3.079, 3.079, -3.81], [-3.079, 6.157, -3.81], [3.079, 3.079, -3.81], [3.079, 6.157, -3.81], [0.0, 6.157, -3.81], [0.0, 9.236, -3.81], [0.0, 1.539, -2.721], [0.0, 4.618, -2.721], [-3.079, 4.618, -2.721], [-3.079, 7.696, -2.721], [3.079, 4.618, -2.721], [3.079, 7.696, -2.721], [0.0, 7.696, -2.721], [0.0, 10.775, -2.721], [1.539, 10.775, -1.633], [1.539, 1.539, -1.633], [4.618, 7.696, -1.633], [-1.539, 4.618, -1.633], [-1.539, 7.696, -1.633], [4.618, 4.618, -1.633], [1.539, 4.618, -1.633], [1.539, 7.696, -1.633], [-4.618, 6.157, -0.544], [1.539, 3.079, -0.544], [-1.539, 3.079, -0.544], [-1.539, 6.157, -0.544], [-1.539, 9.236, -0.544], [4.618, 6.157, -0.544], [1.539, 6.157, -0.544], [1.539, 9.236, -0.544], [-3.079, 3.079, 0.544], [-3.079, 6.157, 0.544], [0.0, 0.0, 0.544], [0.0, 3.079, 0.544], [0.0, 6.157, 0.544], [0.0, 9.236, 0.544], [3.079, 3.079, 0.544], [3.079, 6.157, 0.544], [-3.079, 4.618, 1.633], [-3.079, 7.696, 1.633], [0.0, 1.539, 1.633], [0.0, 4.618, 1.633], [0.0, 7.696, 1.633], [0.0, 10.775, 1.633], [3.079, 4.618, 1.633], [3.079, 7.696, 1.633], [4.618, 7.696, 2.721], [-1.539, 4.618, 2.721], [-4.618, 4.618, 2.721], [1.539, 1.539, 2.721], [1.539, 4.618, 2.721], [1.539, 7.696, 2.721], [-1.539, 7.696, 2.721], [4.618, 4.618, 2.721], [-1.539, 3.079, 3.81], [-1.539, 6.157, 3.81], [-4.618, 6.157, 3.81], [1.539, 3.079, 3.81], [1.539, 6.157, 3.81], [1.539, 9.236, 3.81], [-1.539, 9.236, 3.81], [4.618, 6.157, 3.81], [0.001, -0.003, 4.902], [0.001, 3.077, 4.901], [-3.078, 3.077, 4.898], [-3.079, 6.155, 4.9], [3.077, 3.076, 4.898], [3.077, 6.154, 4.899], [0.002, 6.154, 4.9], [0.002, 9.234, 4.899], [0.008, 7.694, 5.987], [3.074, 7.695, 5.986], [3.071, 4.613, 5.988], [-3.076, 7.695, 5.987], [-0.001, 1.537, 5.992], [-3.076, 4.615, 5.991], [0.006, 4.615, 5.994], [0.0, 10.771, 5.994], [-1.532, 7.697, 7.07], [4.608, 4.609, 7.073], [4.61, 7.695, 7.075], [1.542, 1.536, 7.078], [-1.534, 4.618, 7.078], [1.544, 10.763, 7.085], [1.543, 7.691, 7.087], [1.542, 4.616, 7.093], [4.585, 6.149, 8.154], [-1.51, 6.165, 8.16], [-4.608, 6.152, 8.162], [-1.542, 9.228, 8.166], [-1.545, 3.078, 8.169], [1.545, 3.071, 8.184], [1.537, 9.22, 8.187], [1.544, 6.159, 8.194], [6.129, 6.132, 9.206], [-3.04, 6.16, 9.236], [-0.009, 3.076, 9.254], [-3.064, 9.216, 9.273], [-0.016, 9.223, 9.273], [-3.073, 3.07, 9.277], [0.009, 6.184, 9.289], [3.075, 6.153, 9.298], [-0.049, 1.502, 10.268], [-3.046, 4.635, 10.313], [-0.021, 10.775, 10.309], [0.007, 4.633, 10.353], [-3.024, 7.681, 10.36], [3.094, 4.587, 10.376], [3.074, 7.691, 10.412], [-0.019, 7.713, 10.42], [-4.634, 7.502, 11.259], [-4.618, 4.759, 11.363], [1.539, 4.594, 11.437], [-1.532, 4.614, 11.461], [-1.506, 10.739, 11.502], [1.522, 7.915, 11.51], [4.651, 7.617, 11.506], [-1.54, 7.636, 11.66], [0.898, 2.711, 13.0], [1.849, 9.627, 13.217], [-4.805, 6.243, 13.206], [-1.326, 3.106, 13.261], [4.6, 5.995, 13.327], [-1.948, 5.858, 13.406], [-0.757, 9.373, 13.415], [0.85, 6.96, 13.577], [2.111, 4.586, 13.668], [-3.082, 8.192, 13.75], [3.111, 7.769, 13.829], [-0.082, 5.0, 15.366], [0.078, 11.234, 15.405], [-1.176, 7.506, 15.475], [3.803, 3.879, 15.544], [-2.531, 3.878, 15.567], [-1.302, 1.392, 15.58], [-3.653, 6.288, 15.563], [1.203, 8.739, 15.612], [1.236, 2.608, 15.636], [2.41, 6.174, 15.733], [4.354, 5.665, 17.476], [-3.061, 8.14, 17.446], [-4.326, 4.451, 17.452], [0.587, 6.872, 17.484], [-0.643, 3.224, 17.451], [3.074, 8.145, 17.49], [1.832, 4.402, 17.472], [0.612, 0.737, 17.434], [-0.601, 9.367, 17.478], [-1.83, 5.662, 17.444], [-1.221, 1.362, 19.393], [3.698, 3.817, 19.389], [-3.687, 6.288, 19.38], [1.236, 8.74, 19.393], [-0.0, 5.045, 19.398], [2.477, 6.285, 19.416], [1.226, 2.568, 19.412], [-0.004, 11.209, 19.421], [-1.234, 7.517, 19.423], [-2.465, 3.837, 19.407], [4.315, 5.666, 21.321], [-3.079, 8.126, 21.302], [-4.301, 4.437, 21.301], [0.61, 6.9, 21.307], [-0.613, 3.206, 21.305], [3.081, 8.13, 21.289], [1.856, 4.429, 21.299], [0.616, 0.743, 21.311], [-0.614, 9.356, 21.293], [-1.847, 5.667, 21.332]]}, "structure_relaxed_in_r2scan": {"lattice_angstrom": [[6.157, 6.157, 0.0], [-6.157, 6.157, 0.0], [-0.253, 4.171, 37.404]], "species": ["Rh", "Rh", "Rh", "Rh", "Rh", "Ta", "Ta", "Ta", "Ta", "Ta", "Rh", "Rh", "Rh", "Rh", "Rh", "Rh", "Rh", "Rh", "Rh", "Rh", "Si", "Si", "Si", "Si", "Si", "Si", "Si", "Si", "C", "C", "C", "C", "C", "C", "C", "C", "Si", "Si", "Si", "Si", "Si", "Si", "Si", "Si", "C", "C", "C", "C", "C", "C", "C", "C", "Si", "Si", "Si", "Si", "Si", "Si", "Si", "Si", "C", "C", "C", "C", "C", "C", "C", "C", "Si", "Si", "Si", "Si", "Si", "Si", "Si", "Si", "C", "C", "C", "C", "C", "C", "C", "C", "Si", "Si", "Si", "Si", "Si", "Si", "Si", "Si", "C", "C", "C", "C", "C", "C", "C", "C", "Si", "Si", "Si", "Si", "Si", "Si", "Si", "Si", "C", "C", "C", "C", "C", "C", "C", "C", "Si", "Si", "Si", "Si", "Si", "Si", "Si", "Si", "C", "C", "C", "C", "C", "C", "C", "C", "Si", "Si", "Si", "Si", "Si", "Si", "Si", "Si", "C", "C", "C", "C", "C", "C", "C", "C", "Si", "Si", "Si", "Si", "Si", "Si", "Si", "Si", "C", "C", "C", "C", "C", "C", "C", "C", "Si", "Si", "Si", "Si", "Si", "Si", "Si", "Si", "C", "C", "C", "C", "C", "C", "C", "C", "Si", "Si", "Si", "Si", "Si", "Si", "Si", "Si", "Si", "Rh", "Rh", "Rh", "Rh", "Rh", "Rh", "Rh", "Rh", "Rh", "Si", "Rh", "Ta", "Ta", "Rh", "Ta", "Rh", "Rh", "Rh", "Ta", "Ta", "Rh", "Rh", "Rh", "Rh", "Rh", "Rh", "Rh", "Rh", "Rh", "Rh", "Rh", "Rh", "Rh", "Rh", "Rh", "Ta", "Ta", "Ta", "Ta", "Ta", "Rh", "Rh", "Rh", "Rh", "Rh", "Rh", "Rh", "Rh", "Rh", "Rh"], "cartesian_positions_angstrom": [[0.304, 0.855, -14.191], [1.52, 4.596, -14.204], [-2.164, 5.752, -14.182], [2.732, 8.334, -14.188], [-0.962, 9.602, -14.191], [-3.445, 8.308, -14.197], [0.315, 7.042, -14.186], [3.958, 5.798, -14.176], [1.522, 10.75, -14.18], [-0.93, 3.4, -14.185], [-1.582, 7.693, -12.5], [4.594, 7.68, -12.47], [-3.958, 6.51, -12.353], [2.109, 6.479, -12.338], [0.911, 2.735, -12.342], [0.835, 8.849, -12.358], [3.341, 4.08, -12.248], [-0.306, 5.124, -12.26], [-0.227, 11.382, -12.202], [-2.894, 3.953, -12.167], [1.526, 4.61, -10.565], [-4.628, 4.614, -10.51], [-1.559, 4.654, -10.358], [-1.532, 10.736, -10.358], [1.375, 7.734, -10.35], [-4.645, 7.636, -10.383], [-1.374, 7.7, -10.272], [4.694, 7.701, -10.263], [1.521, 6.133, -9.31], [1.553, 3.075, -9.318], [-4.641, 6.118, -9.262], [1.551, 9.263, -9.256], [4.599, 6.135, -9.24], [-1.52, 3.101, -9.234], [-1.552, 6.153, -9.212], [-1.51, 9.242, -9.208], [0.006, 6.135, -8.169], [0.033, 3.08, -8.178], [-0.001, 12.294, -8.159], [0.029, 9.245, -8.142], [3.046, 6.154, -8.186], [3.076, 3.078, -8.186], [-3.083, 3.09, -8.17], [-3.102, 6.157, -8.163], [0.003, 1.534, -7.089], [3.073, 7.696, -7.092], [0.01, 7.685, -7.082], [0.01, 4.607, -7.077], [-3.088, 7.699, -7.082], [0.001, 10.774, -7.058], [3.07, 4.616, -7.093], [-3.077, 4.62, -7.073], [-1.542, 1.537, -6.0], [-1.539, 7.695, -5.997], [1.542, 7.692, -5.99], [1.537, 1.54, -5.99], [-1.537, 4.615, -5.99], [-1.548, 10.774, -5.99], [1.544, 4.615, -5.99], [1.544, 10.776, -5.981], [-1.539, 3.074, -4.903], [-1.538, 6.156, -4.903], [-4.616, 6.158, -4.898], [1.539, 3.079, -4.899], [1.541, 6.153, -4.899], [1.54, 9.233, -4.899], [-1.542, 9.233, -4.903], [4.616, 6.157, -4.903], [0.0, 0.0, -3.81], [0.0, 3.079, -3.81], [-3.079, 3.079, -3.81], [-3.079, 6.157, -3.81], [3.079, 3.079, -3.81], [3.079, 6.157, -3.81], [0.0, 6.157, -3.81], [0.0, 9.236, -3.81], [0.0, 1.539, -2.721], [0.0, 4.618, -2.721], [-3.079, 4.618, -2.721], [-3.079, 7.696, -2.721], [3.079, 4.618, -2.721], [3.079, 7.696, -2.721], [0.0, 7.696, -2.721], [0.0, 10.775, -2.721], [1.539, 10.775, -1.633], [1.539, 1.539, -1.633], [4.618, 7.696, -1.633], [-1.539, 4.618, -1.633], [-1.539, 7.696, -1.633], [4.618, 4.618, -1.633], [1.539, 4.618, -1.633], [1.539, 7.696, -1.633], [-4.618, 6.157, -0.544], [1.539, 3.079, -0.544], [-1.539, 3.079, -0.544], [-1.539, 6.157, -0.544], [-1.539, 9.236, -0.544], [4.618, 6.157, -0.544], [1.539, 6.157, -0.544], [1.539, 9.236, -0.544], [-3.079, 3.079, 0.544], [-3.079, 6.157, 0.544], [0.0, 0.0, 0.544], [0.0, 3.079, 0.544], [0.0, 6.157, 0.544], [0.0, 9.236, 0.544], [3.079, 3.079, 0.544], [3.079, 6.157, 0.544], [-3.079, 4.618, 1.633], [-3.079, 7.696, 1.633], [0.0, 1.539, 1.633], [0.0, 4.618, 1.633], [0.0, 7.696, 1.633], [0.0, 10.775, 1.633], [3.079, 4.618, 1.633], [3.079, 7.696, 1.633], [4.618, 7.696, 2.721], [-1.539, 4.618, 2.721], [-4.618, 4.618, 2.721], [1.539, 1.539, 2.721], [1.539, 4.618, 2.721], [1.539, 7.696, 2.721], [-1.539, 7.696, 2.721], [4.618, 4.618, 2.721], [-1.539, 3.079, 3.81], [-1.539, 6.157, 3.81], [-4.618, 6.157, 3.81], [1.539, 3.079, 3.81], [1.539, 6.157, 3.81], [1.539, 9.236, 3.81], [-1.539, 9.236, 3.81], [4.618, 6.157, 3.81], [0.0, -0.0, 4.901], [0.001, 3.08, 4.9], [-3.079, 3.078, 4.898], [-3.079, 6.156, 4.9], [3.076, 3.079, 4.898], [3.076, 6.158, 4.899], [0.002, 6.157, 4.9], [0.002, 9.235, 4.899], [0.007, 7.698, 5.988], [3.076, 7.699, 5.987], [3.069, 4.617, 5.986], [-3.08, 7.697, 5.986], [-0.002, 1.541, 5.99], [-3.077, 4.616, 5.99], [0.007, 4.617, 5.993], [-0.003, 10.773, 5.992], [-1.535, 7.703, 7.067], [4.604, 4.616, 7.071], [4.611, 7.7, 7.076], [1.538, 1.541, 7.077], [-1.533, 4.618, 7.075], [1.541, 10.767, 7.081], [1.544, 7.695, 7.086], [1.541, 4.618, 7.095], [4.588, 6.155, 8.15], [-1.51, 6.167, 8.146], [-4.614, 6.156, 8.156], [-1.549, 9.237, 8.159], [-1.542, 3.082, 8.168], [1.539, 3.073, 8.185], [1.537, 9.225, 8.181], [1.549, 6.163, 8.19], [6.123, 6.141, 9.205], [-3.038, 6.159, 9.213], [-0.01, 3.078, 9.26], [-3.072, 9.225, 9.27], [-0.022, 9.234, 9.257], [-3.071, 3.072, 9.27], [0.008, 6.189, 9.271], [3.082, 6.164, 9.297], [-0.048, 1.504, 10.288], [-3.053, 4.642, 10.293], [-0.023, 10.782, 10.301], [0.005, 4.642, 10.349], [-3.021, 7.675, 10.335], [3.091, 4.595, 10.386], [3.085, 7.701, 10.412], [-0.028, 7.722, 10.394], [-4.62, 7.464, 11.246], [-4.617, 4.751, 11.35], [1.527, 4.694, 11.441], [-1.547, 4.627, 11.441], [-1.5, 10.73, 11.502], [1.518, 7.906, 11.487], [4.646, 7.631, 11.55], [-1.545, 7.629, 11.63], [0.923, 2.571, 13.051], [1.886, 9.631, 13.196], [-4.822, 6.225, 13.219], [-1.239, 3.202, 13.267], [4.48, 5.862, 13.399], [-1.895, 5.862, 13.42], [-0.688, 9.366, 13.463], [0.894, 6.976, 13.552], [1.988, 4.533, 13.657], [-3.017, 8.183, 13.699], [3.206, 7.828, 13.809], [-0.059, 5.073, 15.379], [0.079, 11.231, 15.397], [-1.159, 7.542, 15.491], [3.786, 3.893, 15.49], [-2.502, 3.903, 15.577], [-1.255, 1.409, 15.536], [-3.631, 6.304, 15.541], [1.213, 8.765, 15.586], [1.287, 2.626, 15.668], [2.445, 6.214, 15.708], [4.374, 5.689, 17.433], [-3.029, 8.158, 17.421], [-4.3, 4.474, 17.422], [0.621, 6.904, 17.451], [-0.614, 3.249, 17.416], [3.11, 8.163, 17.443], [1.868, 4.443, 17.448], [0.634, 0.762, 17.41], [-0.584, 9.397, 17.446], [-1.803, 5.691, 17.427], [-1.196, 1.38, 19.364], [3.73, 3.84, 19.357], [-3.663, 6.306, 19.353], [1.261, 8.764, 19.355], [0.035, 5.075, 19.365], [2.511, 6.312, 19.393], [1.253, 2.589, 19.383], [0.027, 11.234, 19.398], [-1.208, 7.538, 19.397], [-2.433, 3.856, 19.38], [4.336, 5.69, 21.3], [-3.051, 8.143, 21.273], [-4.271, 4.457, 21.263], [0.631, 6.926, 21.272], [-0.58, 3.236, 21.27], [3.112, 8.162, 21.263], [1.883, 4.449, 21.276], [0.645, 0.777, 21.282], [-0.587, 9.379, 21.266], [-1.818, 5.686, 21.285]]}}], "notes_on_the_results": {"notes": ["the search could add or remove atoms at the chemical potentials given, as if from a reservoir, and the interface energy includes what that gained; had the two crystals been their only source, with pure elements left over, the same cells would give 2.33 J/m², or less if those elements reacted in turn"]}, "run_times": ["structure search with the learned potential PET-MAD (239 atoms): 1,451 s on 16 vCPUs (AMD EPYC).", "r²SCAN relaxation in our DFT code (239 atoms): 1,294 s on 16 vCPUs (Intel Xeon).", "r²SCAN single point in our DFT code (239 atoms): 2,518 s on 16 vCPUs (Intel Xeon)."]}